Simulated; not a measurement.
{"formula": "La3Ir3O11", "space_group": "Pn-3", "property": "dilute substitutional solute", "of": {"solute": "Cu"}, "method": {"name": "r²SCAN supercell, relaxed in a fixed cell and corrected for its strain", "program": "dft", "known_error": "In pure non-magnetic metals, plain r²SCAN missed 22 measured heats of solution by 0.13 eV on average and up to 0.5, 32 changes of volume by 0.6 Å³ and up to 3.8, with transition metals' the worst, and 18 bindings with a vacancy by 0.07 eV and up to 0.2, and all three heats at saturation were 0.3 to 0.7 eV too high; no compound was checked; no magnet was checked in this functional."}, "notes": ["Those differ slightly, which adds to the error of any difference between the runs, and can by itself fail a check.", "An element's sites are numbered in the order in which the structure lists them.", "The values leave out spin–orbit coupling.", "The remaining notes are on the crystal's structure and ground state.", "Without a U, r²SCAN can turn an insulating oxide or halide with moments into a metal.", "The magnetic orders were compared without spin–orbit coupling, which is strong on Ir, and can change which is lowest.", "r²SCAN can give a metal moments that are too large, or that the real one lacks, and can choose the wrong order."], "caution": "The crystal's structure or ground state is in some doubt; see the notes after the results.", "values": {"replaces": "Ir", "heat_of_solution_from_its_element_eV": 0.39, "chemical_potential_of_the_replaced_atom_for_that_heat_from_its_element_eV": -0.71, "heat_of_solution_at_saturation_eV": 0.83, "change_of_volume_Å3_per_solute_atom": -2.5, "solute_moment_μB": 0.6}, "structure": {"origin_choice": 2, "cell": {"a": 9.501}, "sites": [["La", "4b", 0, 0, 0], ["La", "8e", 0.3863, 0.3863, 0.3863], ["Ir", "12g", 0.0926, 0.75, 0.25], ["O", "8e", 0.1444, 0.1444, 0.1444], ["O", "12f", 0.614, 0.25, 0.25], ["O", "24h", 0.042, 0.0852, 0.747]], "relaxed_in": "r²SCAN", "starting_structure": "a measured one from the Crystallography Open Database"}, "ground_state": {"method": "r²SCAN", "program": "dft", "energy_above_hull_meV_per_atom": 0, "magnetic_order": "ferrimagnetic", "kind_of_order_is_decided_in_this_method": false}, "notes_on_the_results": {"notes": ["One atom of Cu took the place of one of Ir or La or O in a ferrimagnetic supercell of 68 atoms that repeats every 9.5 Å, and the atoms were relaxed in the fixed cell. Each of 11 unlike sites was calculated.", "Its heat of solution on Ir is 0.39 eV, counted from fcc Cu (space group Fm-3m). That is for the growth of the host that favours the solute most, with a chemical potential, counted from the element at 0 K, of −0.71 eV for Ir, in equilibrium with O₂ gas at 1000 K and 1 bar and solid La₅Ir₂O₁₂ from Alexandria. The heat would be 0.39 eV on Ir, 1.56 eV on La1, 1.73 eV on La2, 1.73 eV on La2, 2.41 eV on O2, 2.41 eV on O2, 3.05 eV on O1, 3.42 eV on O3, 3.42 eV on O3 and 4.24 eV on O1, in the growth that favours each. So those differences needn't be site preferences. The Cu prefers the site of Ir to that of La1 by 1.24 eV where the host is grown poorest in Ir, the site of Ir to that of La1 by 1.11 eV where it is poorest in La, and the site of Ir to that of La1 by 1.05 eV where it is poorest in O. At saturation the heat on Ir is 0.83 eV, with chemical potentials, counted from the elements at 0 K, of −0.44 eV for Cu and −0.71 eV for Ir, in equilibrium with O₂ gas at 1000 K and 1 bar, solid La₅Ir₂O₁₂ from Alexandria and solid CuO from the Materials Project. That heat depends on how stable solid La₅Ir₂O₁₂ really is, for which only a predicted structure was used. The higher the heat at saturation, the less dissolves.", "With the Cu on Ir, relaxing moves the nearest atoms: 6 O by 0.04 Å outwards on average. The Cu ends 0.03 Å off the site, and as nearest neighbours has 6 O at 1.97 to 2.08 Å. By the cell's stress and the host's bulk modulus, each atom of Cu would shrink the crystal by 2.5 Å³, or 19% of a mean atom's volume. The Cu has a moment of 0.60 μB, along the host's. It changes the crystal's net moment by +1.00 μB.", "On Ir the Cu would change the volume by −2.4 Å³, has a moment of 0.60 μB against the host's, and has 6 O at 1.97 to 2.08 Å. On La1 it would change the volume by −8.3 Å³, has a moment of 0.38 μB against the host's, and has 8 O at 2.01 to 2.60 Å. On La2 it would change the volume by −1.0 Å³, ends 0.67 Å off the site, has a moment of 0.56 μB against the host's, and has 3 O at 1.89 to 2.00 Å. On La2 it would change the volume by −0.9 Å³, ends 0.67 Å off the site, has a moment of 0.56 μB along the host's, and has 3 O at 1.88 to 1.97 Å. On O2 it would change the volume by +2.0 Å³, ends 0.66 Å off the site, has next to no moment, and has 2 O at 2.09 Å and 2 Ir at 2.42 Å.", "No site between the atoms was calculated. Each cell was relaxed again after the Cu had been pushed 0.3 Å off its place, so that no symmetry could hold it. That lowered the cell's energy by 0.02 eV for the lone Cu on Ir, 0.04 eV for the lone Cu on La2, 0.04 eV for the lone Cu on La2, 0.03 eV for the lone Cu on O2, 0.03 eV for the lone Cu on O2, 1.98 eV for the lone Cu on O1 and 0.80 eV for the lone Cu on O1, and the results above are for those forms. A lower form may still have been missed. Zero-point motion and the entropy of vibrations are left out.", "The remaining notes are on the crystal's structure and ground state.", "The magnetic order is undecided, since the lowest states are too close to rank with confidence.", "Spin–orbit coupling takes the ground state's largest spin moment from 0.44 to 0.14 μB."]}, "run_times": {"this_property": ["Choice of a supercell: 1 s on 16 vCPUs (AMD EPYC).", "r²SCAN single point (68 atoms, 250 k-points, spin-polarised): 3.2 min on 16 vCPUs (AMD EPYC).", "r²SCAN single point, 45 runs (68 atoms, spin-polarised): from 41 s (3×3×3 k-mesh) to 13 min (250 k-points) on 16 vCPUs, summing to 2.4 h.", "r²SCAN single point, 9 runs (68 atoms, 250 k-points, spin-polarised): 9.9 to 12 min each on 32 vCPUs (AMD EPYC), summing to 99 min.", "r²SCAN relaxation in a fixed cell, 42 runs (68 atoms, 3×3×3 k-mesh, spin-polarised): from 67 s (5 steps) to 12 min (11 steps) on 16 vCPUs (AMD EPYC), summing to 2.5 h.", "r²SCAN single point, 2 runs (68 atoms, 3×3×3 k-mesh, spin-polarised): 5.6 to 8.1 min each on 16 vCPUs (AMD EPYC).", "Together these used 136 vCPU-hours.", "Its runs, timed or not, include those on the perfect crystal, but not any shared ones behind its elements' energies and its competing phases."]}}